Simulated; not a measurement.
{"formula": "C12H14BiBr5N2", "space_group": "P2_1/c", "property": "orbital make-up of the electronic states", "method": {"name": "r²SCAN+rVV10, with Löwdin's projections of the states", "program": "our DFT code", "known_error": "In our tests on 61 crystals, our DFT code and VASP agreed within 0.05 eV on a centre and 1 point on a share nine times in ten, but another choice of orbitals often changes a share by 10 to 60% of itself, and typically moves a centre by 0.1 eV, or by 0.3 for an early metal's d and 0.7 for a metal's p."}, "notes": ["Our DFT code projects the states on free atoms' orbitals, made orthogonal by Löwdin's method, and our own script averages over energy, so counts and shares are approximate.", "A shell's centre is the mean energy of the middle 80% of its filled states, over all its element's atoms, and its marks are the means around their 10% and 90% points. Its count includes its share of the bonds, so a formally empty shell has one too.", "Energies are from the valence-band top, and states are counted down to −12 eV, or −17 for Bi 6s. A shell may have gaps between its marks, so its centre is a mean and needn't be a level. Weight in a distant band can pull a mark far out, and the centre too.", "The shares of the highest filled and the lowest empty state are means over any states that are degenerate with them. Those within 0.3 eV can differ, since a flatter band nearby can outweigh that state.", "The rest of the states lies in shells that aren't named, such as most elements' outer s, or in no orbital, as between the atoms.", "These states are calculated without spin–orbit coupling, which would split Bi 6p and Br 4p.", "The remaining notes are on the crystal's structure and ground state.", "Without spin–orbit coupling, the gap in r²SCAN+rVV10 of a compound of Pb, Bi or Po can be far wider than the real one, as it is in PbTe and Bi₂Te₃.", "With spin–orbit coupling a gap in r²SCAN+rVV10 is usually too narrow, so it needn't be nearer the real one than the gap without."], "caution": "Some of these results are doubtful; see the notes after them.", "values": {"filled_shells": {"N 2p": {"electrons_per_atom": 2.7, "centre_eV": -6.51, "lower_mark_eV": -10.3, "upper_mark_eV": -2.7}, "H 1s": {"electrons_per_atom": 0.7, "centre_eV": -6.11, "lower_mark_eV": -9.9, "upper_mark_eV": -4.1}, "Bi 6s": {"electrons_per_atom": 2.0, "centre_eV": -9.46, "lower_mark_eV": -12.9, "upper_mark_eV": -3.0}, "Bi 6p": {"electrons_per_atom": 1.7, "centre_eV": -2.98, "lower_mark_eV": -3.9, "upper_mark_eV": -2.3}, "C 2p": {"electrons_per_atom": 2.8, "centre_eV": -5.59, "lower_mark_eV": -9.7, "upper_mark_eV": -2.1}, "Br 4p": {"electrons_per_atom": 5.5, "centre_eV": -1.17, "lower_mark_eV": -2.9, "upper_mark_eV": -0.5}}, "shares_within_0.3_eV_of_the_valence_band_top_percent": {"Br 4p": 83, "Bi 6s": 12, "C 2p": 2, "Bi 6p": 1, "the rest": 1}, "shares_within_0.3_eV_of_the_conduction_band_bottom_percent": {"C 2p": 69, "N 2p": 23, "H 1s": 3, "Br 4p": 2, "Bi 6p": 1, "the rest": 2}, "shares_of_the_highest_filled_state_percent": {"Br 4p": 83, "Bi 6s": 16, "C 2p": 1, "the rest": 1}, "shares_of_the_lowest_empty_state_percent": {"C 2p": 70, "N 2p": 23, "H 1s": 3, "Br 4p": 2, "the rest": 2}}, "structure": {"cell": {"a": 5.808, "b": 16.461, "c": 10.054, "beta": 101.89}, "sites": [["N", "4e", 0.4775, 0.2053, 0.4075], ["H", "4e", 0.2242, 0.2219, 0.5223], ["H", "4e", 0.2269, 0.0783, 0.5913], ["H", "4e", 0.2525, 0.5358, 0.1541], ["H", "4e", 0.2763, 0.6804, 0.2099], ["H", "4e", 0.2946, 0.1962, 0.805], ["H", "4e", 0.3917, 0.6933, 0.6791], ["H", "4e", 0.4811, 0.1723, 0.9632], ["Bi", "2a", 0, 0, 0], ["C", "4e", 0.3364, 0.1772, 0.4879], ["C", "4e", 0.3412, 0.0969, 0.5243], ["C", "4e", 0.371, 0.5732, 0.1102], ["C", "4e", 0.3814, 0.6545, 0.1432], ["C", "4e", 0.4651, 0.2083, 0.8711], ["C", "4e", 0.4926, 0.0427, 0.4779], ["Br", "2b", 0.5, 0, 0], ["Br", "4e", 0.0343, 0.1551, 0.1305], ["Br", "4e", 0.079, 0.5813, 0.7539]], "relaxed_in": "r²SCAN+rVV10", "starting_structure": "a measured one from the Crystallography Open Database"}, "ground_state": {"method": "r²SCAN+rVV10", "program": "our DFT code", "energy_above_hull_meV_per_atom": 163, "magnetic_order": "none"}, "notes_on_the_results": {"notes": ["What a shell has below the lowest energy that is counted, as in the 2s bands of N, O and F, is left out, so its count can be short. That limit may run through a band here, so the marks and centres of N 2p may depend on it."]}, "run_times": {"this_property": ["Our DFT code, r²SCAN+rVV10 single point with density of states (68 atoms, 45 k-points, 240-point k-mesh for the density of states): 3.4 min on 16 vCPUs (AMD EPYC)."]}}